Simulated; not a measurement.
{"formula": "Cs4SnO4", "space_group": "P2_1/c", "property": "core-level binding energy in X-ray photoemission", "of": {"line": "Cs 3d5/2"}, "method": {"name": "HSE06 without the valence electrons' spin–orbit coupling, with a core electron taken out of one atom in a supercell of 72 atoms, and the valence electrons relaxed (ΔSCF)", "program": "dft", "known_error": "In our tests without moments, this calculation in HSE06 put 15 measured lines of elements past Ti too low by 0.4 to 2.8 eV, and in our runs it put the 3d lines of Ba and Cs about 5 eV below estimates that add r²SCAN's shift to the metal's measured line, so only differences between one element's crystals should be set against measurements."}, "notes": ["The hole leaves the supercell charged. The DFT code adds 0.53 eV for its periodic images, with the electrons' permittivity of 3.2 that it gives in r²SCAN.", "Counted from the valence band's top, an energy tells as much of that top as of the atom's charge, and a spectrum that is counted from the Fermi level would lie higher.", "The sites of Cs are numbered as the structure lists them, and a value without a site is the mean over its atoms.", "The energies are the calculation's own, with no measured line to set their scale. In the supercell, the DFT code's search for a lower state of the electrons was off. Satellites, vibrations and surfaces are left out.", "The remaining notes are on the crystal's structure and ground state.", "The gap in r²SCAN+rVV10 is typically 20 to 30% too narrow, by our tests."], "structure": {"cell": {"a": 11.756, "b": 7.211, "c": 11.526, "beta": 111.82}, "sites": [["Cs", "4e", 0.068, 0.078, 0.2108], ["Cs", "4e", 0.1549, 0.6171, 0.0744], ["Cs", "4e", 0.3753, 0.6722, 0.8933], ["Cs", "4e", 0.4184, 0.1767, 0.7869], ["Sn", "4e", 0.2387, 0.1208, 0.9885], ["O", "4e", 0.0812, 0.2251, 0.9802], ["O", "4e", 0.2068, 0.5171, 0.3315], ["O", "4e", 0.3166, 0.5368, 0.6379], ["O", "4e", 0.3508, 0.1692, 0.5005]], "relaxed_in": "r²SCAN+rVV10", "starting_structure": "a measured one from the Crystallography Open Database"}, "values": {"binding_energy_from_the_valence_band_top_eV": 719.04, "binding_energy_from_the_valence_band_top_by_site_eV": {"Cs1": 719.13, "Cs2": 718.85, "Cs3": 718.94, "Cs4": 719.21}, "counted_from": "the valence band's top"}, "ground_state": {"method": "r²SCAN+rVV10", "program": "dft", "energy_above_hull_meV_per_atom": 0, "magnetic_order": "none"}, "notes_on_the_results": {"notes": ["The same calculation in plain r²SCAN gives a mean of 722.77 eV. Part of that difference is the core's own, and alike in all of the element's crystals.", "The remaining notes are on the crystal's structure and ground state.", "An estimate puts this formula's other structure higher. It rests on a stored DFT result in the DFT code's r²SCAN, shifted by a fit to the scale of the DFT code's r²SCAN+rVV10. Only the shift depends on a structure that a learned potential relaxed."]}, "run_times": {"this_property": ["HSE06 single point (36 atoms, 8 k-points): 57 s on 16 vCPUs (AMD EPYC).", "r²SCAN DFPT permittivity and Born charges with their ground state (36 atoms, 12 k-points, further k-points of its own for the field's response): 70 s on 16 vCPUs (AMD EPYC).", "pydefect, image-charge correction: 2 s on 4 vCPUs (AMD EPYC).", "HSE06 ΔSCF core-level binding energy from a ground state and a spin-polarised core-hole run, 4 runs (72 atoms, 4 k-points): 46 to 69 min each on 32 vCPUs, summing to 4.2 h.", "r²SCAN+rVV10 single point (36 atoms, 8 k-points): 34 s on 4 vCPUs (Intel Xeon).", "r²SCAN single point (36 atoms, 8 k-points): 21 s on 4 vCPUs (AMD EPYC).", "r²SCAN ΔSCF core-level binding energy from a ground state and a spin-polarised core-hole run, 4 runs (72 atoms, 4 k-points): 1.7 to 2.3 min each on 16 vCPUs (AMD EPYC), summing to 8.0 min.", "Together these used 136 vCPU-hours."]}}